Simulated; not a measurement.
{"material": "amorphous SiO₂/largely crystalline HfO₂ with an oxide layer of Po", "family": "dipole layers between amorphous silica and largely crystalline hafnia", "design": {"dopant": "Po", "codopant": null, "share": 50}, "added_cations_1e14_per_cm2": {"Po": 7.26}, "method": "Learned potentials made this structure. NEP89 quenched the two films, and PET-MAD relaxed them, and then, with every mass set to 25 u, melted the middle of the stack at 5000 K, held it at 3200 K for 4.5 ps, cooled it to 1400 K in 9 ps and then to 100 K, and relaxed it. r²SCAN at 500 eV (PAW, Γ point, dipole correction) then relaxed it for up to 12 steps, towards 0.12 eV/Å. Atoms tagged 0 stayed where the potentials put them, and those tagged 2 moved as one body. The undoped stacks' and crystalline oxides' values were calculated beforehand in the DFT code, with the same PAW files. A threshold shift is the vacuum step of a blank, which is the same stack with a layer of HfO₂, less this stack's.", "check_against_measurements": "This method missed its check: for six elements, differences between mean shifts were 0.32 V off, where 0.25 was allowed and predicting no change gives 0.44. That supports a large change's direction, and not its size. The other quantities are unchecked. No measured shift was compared for Po.", "limits": "There is no silicon channel, gate metal or fixed charge, and the layer was put at the interface by hand. The potentials have no explicit long-range electrostatics. PET-MAD's energies favour large dipoles more than r²SCAN's do, so it probably exaggerates differences between layers. The slab's free faces can set its gap. The melt's height is fixed by an assumed volume for each oxide, which the added thickness mostly repeats.", "note": "This is one small glass. Its step scatters from glass to glass by 0.6 to 1.2 V, depending on the layer, so only the mean of many is a prediction. A state's shares are as the DFT code divides it among the atoms, and another division would give other shares.", "zero_of_the_shifts": "The blank only adds HfO₂ to HfO₂, which should shift nothing, yet its vacuum step lies 0.26 ± 0.05 V from that of the stack with no layer, for an unknown cause. So the zero of these shifts is unsure by about that much, and those from the blank were mostly more negative than the measured ones.", "threshold_shift_of_all_cells_V": {"mean": -0.785, "standard_error": 0.059, "cells": 126, "mean_from_the_stack_with_no_layer": -0.517}, "r2SCAN": {"vacuum_step_hafnia_less_silica_eV": -1.054, "slab_gap_eV": 3.124, "highest_filled_state_shares": {"O": 0.93, "Si": 0.0, "Hf": 0.02, "Po": 0.04}, "lowest_empty_state_shares": {"O": 0.48, "Si": 0.02, "Hf": 0.04, "Po": 0.46}, "threshold_shift_V": -0.496, "largest_force_left_eV_per_angstrom": 1.002, "dopants": {"Po": {"effective_coordination_number": 3.91, "oxygen_bond_angstrom": 2.109, "share_of_its_oxygens_on_Si": 0.39, "share_of_its_oxygens_on_Hf": 0.77}}, "Si_O_Si_bridges": 39, "oxygens_on_one_Si": 20, "O_O_bonds": 0}, "structure_from_the_learned_potentials": {"cell_angstrom": [10.5, 10.5, 30.0], "elements": "O O Si O O O O O O O Si O O O Si Si O O Si Si O O Si Si O O Si O Si Si O Si Si Si Si Si O Si Si O Si O Si O O O O O Si O O O O O O Si O O O O O O O Si O O Si O O O O O Hf O O Hf O O O O O Hf Hf Hf O Hf O O O O Hf O O O Hf O O Hf Hf O O O O O O O Hf O O O Hf Hf Hf O O O O O O O O Hf O O O Hf Hf Hf O Hf O Hf O O Hf O O O O Hf Hf Hf O O O O O Po O Po Po O O O Po O O O Po O O Po O O O Po Po O", "tags": "010111010010110100001001011111000111000000000101000011110111110111111000211212212211112222212211112211211212211121122121221121121222211211221221111111111111111111111111", "positions_angstrom": [[8.918, 8.432, 8.502], [3.296, 0.139, 12.385], [9.775, 1.052, 7.269], [7.767, 10.001, 10.261], [10.094, 8.879, 10.812], [5.502, 0.453, 11.14], [4.837, 8.443, 8.1], [10.071, 6.148, 11.018], [6.283, 1.078, 8.716], [0.777, 1.049, 6.681], [4.627, 6.546, 11.641], [5.702, 6.305, 5.672], [0.952, 0.674, 11.261], [3.776, 7.942, 11.838], [7.134, 6.383, 6.544], [2.025, 1.141, 12.418], [3.78, 4.45, 5.417], [2.109, 9.531, 5.557], [1.842, 8.138, 6.398], [5.511, 2.351, 8.071], [1.882, 4.335, 14.861], [2.535, 3.349, 7.371], [4.111, 5.93, 6.068], [8.574, 3.395, 10.537], [6.579, 3.515, 7.848], [1.214, 0.812, 13.762], [0.39, 1.588, 10.062], [7.878, 7.399, 10.766], [6.705, 4.238, 20.831], [8.654, 8.664, 10.077], [4.159, 5.885, 7.692], [8.142, 3.76, 7.57], [2.794, 3.078, 8.94], [3.5, 0.798, 16.498], [2.542, 4.297, 11.705], [8.557, 6.179, 11.625], [8.94, 2.442, 6.969], [2.239, 0.499, 6.255], [9.228, 8.556, 6.912], [8.087, 7.658, 6.142], [5.133, 6.892, 8.535], [8.111, 5.044, 6.545], [3.501, 2.99, 6.106], [4.367, 2.756, 9.139], [4.866, 2.257, 6.596], [10.073, 2.8, 10.788], [2.849, 6.98, 5.749], [8.554, 6.462, 13.249], [3.508, 9.333, 8.43], [3.264, 0.193, 7.536], [6.653, 6.576, 8.086], [2.259, 8.384, 7.967], [4.978, 6.55, 10.069], [1.508, 5.406, 12.412], [2.435, 2.749, 12.236], [4.354, 9.685, 11.569], [0.204, 7.961, 6.455], [2.409, 4.251, 10.055], [8.654, 9.263, 17.28], [5.532, 2.969, 17.795], [5.539, 9.193, 12.748], [6.669, 9.128, 15.169], [8.663, 4.085, 9.081], [6.781, 0.778, 10.223], [3.621, 9.642, 10.009], [8.088, 4.628, 11.463], [9.824, 8.136, 16.993], [1.757, 1.922, 9.287], [4.854, 0.349, 17.349], [9.102, 10.183, 6.66], [2.8, 1.732, 5.324], [9.939, 0.973, 8.889], [10.285, 7.981, 24.249], [1.365, 2.714, 20.325], [6.945, 5.114, 19.363], [6.784, 2.733, 24.252], [4.866, 4.532, 15.485], [1.538, 4.026, 24.624], [3.285, 1.258, 22.862], [10.152, 4.631, 19.279], [10.283, 9.232, 22.666], [3.285, 2.731, 24.25], [6.946, 9.085, 20.443], [8.507, 4.921, 17.962], [7.016, 0.047, 18.834], [6.367, 9.437, 17.112], [8.535, 1.587, 24.676], [3.285, 6.508, 22.864], [6.786, 6.508, 22.864], [8.533, 9.276, 24.624], [8.535, 5.395, 23.151], [2.238, 6.929, 15.8], [10.286, 6.51, 22.86], [1.534, 1.585, 24.674], [8.881, 0.884, 17.533], [8.73, 8.08, 20.306], [6.759, 5.608, 16.937], [10.189, 9.348, 20.542], [3.285, 7.982, 24.251], [5.034, 1.585, 24.675], [0.702, 8.413, 17.836], [8.78, 2.621, 18.648], [10.284, 1.259, 22.863], [5.991, 6.434, 12.484], [0.91, 7.978, 13.161], [5.035, 6.835, 24.676], [10.314, 10.106, 14.417], [6.784, 9.231, 22.667], [10.284, 3.982, 22.669], [8.615, 10.25, 13.396], [3.397, 8.852, 20.52], [6.572, 3.239, 16.092], [6.786, 7.98, 24.251], [7.227, 1.206, 16.288], [5.1, 10.391, 20.846], [5.03, 4.026, 24.624], [8.531, 4.028, 24.626], [2.852, 9.955, 15.899], [6.785, 1.258, 22.864], [5.19, 7.843, 20.483], [8.537, 6.835, 24.676], [5.035, 0.145, 23.151], [2.956, 9.837, 18.82], [3.701, 2.02, 19.834], [3.284, 3.982, 22.666], [2.726, 8.398, 17.121], [5.549, 1.514, 19.203], [1.533, 0.146, 23.149], [6.574, 2.683, 20.404], [5.034, 5.396, 23.152], [5.034, 9.276, 24.624], [8.533, 0.147, 23.151], [6.784, 3.98, 22.668], [2.865, 4.753, 18.782], [1.856, 1.006, 19.29], [1.533, 9.276, 24.622], [1.342, 7.964, 20.653], [6.787, 7.977, 18.53], [3.285, 9.23, 22.667], [10.285, 2.732, 24.252], [3.189, 3.842, 20.519], [1.534, 5.396, 23.152], [1.533, 6.835, 24.676], [1.646, 10.433, 21.047], [10.044, 0.699, 15.978], [8.443, 3.711, 16.454], [8.527, 10.477, 21.106], [1.311, 6.287, 19.335], [5.102, 4.796, 21.029], [6.769, 6.089, 14.338], [5.45, 6.432, 18.44], [2.399, 1.594, 17.404], [1.774, 5.285, 21.064], [3.108, 7.355, 18.943], [9.734, 3.041, 20.502], [3.967, 1.979, 15.451], [7.534, 2.147, 10.72], [4.778, 8.06, 17.001], [0.894, 6.17, 14.473], [10.242, 8.3, 15.413], [10.4, 0.373, 19.036], [1.084, 7.489, 11.206], [8.333, 4.661, 21.145], [3.92, 5.116, 11.977], [7.006, 4.133, 14.232], [3.22, 3.807, 16.312], [6.636, 0.062, 13.77], [9.413, 6.587, 17.28]]}, "structure_after_r2SCAN": {"cell_angstrom": [10.5, 10.5, 30.0], "elements": "O O Si O O O O O O O Si O O O Si Si O O Si Si O O Si Si O O Si O Si Si O Si Si Si Si Si O Si Si O Si O Si O O O O O Si O O O O O O Si O O O O O O O Si O O Si O O O O O Hf O O Hf O O O O O Hf Hf Hf O Hf O O O O Hf O O O Hf O O Hf Hf O O O O O O O Hf O O O Hf Hf Hf O O O O O O O O Hf O O O Hf Hf Hf O Hf O Hf O O Hf O O O O Hf Hf Hf O O O O O Po O Po Po O O O Po O O O Po O O Po O O O Po Po O", "tags": "010111010010110100001001011111000111000000000101000011110111110111111000211212212211112222212211112211211212211121122121221121121222211211221221111111111111111111111111", "positions_angstrom": [[8.918, 8.432, 8.502], [3.286, 0.105, 12.388], [9.775, 1.052, 7.269], [7.726, 9.968, 10.274], [10.119, 8.882, 10.74], [5.46, 0.478, 11.12], [4.837, 8.443, 8.1], [10.083, 6.152, 11.363], [6.283, 1.078, 8.716], [0.777, 1.049, 6.681], [4.58, 6.522, 11.623], [5.702, 6.305, 5.672], [0.943, 0.67, 11.274], [3.617, 7.846, 11.803], [7.134, 6.383, 6.544], [2.025, 1.123, 12.432], [3.78, 4.45, 5.417], [2.109, 9.531, 5.557], [1.842, 8.138, 6.398], [5.511, 2.351, 8.071], [1.33, 4.209, 15.142], [2.535, 3.349, 7.371], [4.111, 5.93, 6.068], [8.566, 3.378, 10.531], [6.579, 3.515, 7.848], [1.231, 0.807, 13.787], [0.391, 1.583, 10.064], [7.925, 7.378, 10.834], [6.553, 3.9, 20.606], [8.645, 8.65, 10.083], [4.159, 5.885, 7.692], [8.142, 3.76, 7.57], [2.794, 3.078, 8.94], [3.492, 0.503, 16.344], [2.576, 4.262, 11.706], [8.489, 6.138, 11.757], [8.94, 2.442, 6.969], [2.239, 0.499, 6.255], [9.228, 8.556, 6.912], [8.087, 7.658, 6.142], [5.133, 6.892, 8.535], [8.111, 5.044, 6.545], [3.501, 2.99, 6.106], [4.367, 2.756, 9.139], [4.866, 2.257, 6.596], [10.074, 2.8, 10.786], [2.849, 6.98, 5.749], [8.373, 6.234, 13.411], [3.508, 9.333, 8.43], [3.264, 0.193, 7.536], [6.653, 6.576, 8.086], [2.259, 8.384, 7.967], [4.983, 6.566, 10.064], [1.635, 5.38, 12.505], [2.452, 2.724, 12.257], [4.329, 9.68, 11.527], [0.204, 7.961, 6.455], [2.382, 4.24, 10.059], [8.518, 8.908, 17.129], [5.431, 2.576, 17.744], [5.52, 9.041, 12.528], [6.553, 8.736, 14.987], [8.663, 4.085, 9.081], [6.759, 0.769, 10.228], [3.586, 9.617, 10.007], [8.062, 4.594, 11.461], [9.7, 7.813, 16.842], [1.767, 1.913, 9.299], [4.732, -0.016, 17.304], [9.102, 10.183, 6.66], [2.8, 1.732, 5.324], [9.939, 0.973, 8.889], [10.11, 7.617, 24.051], [1.157, 2.464, 19.997], [6.754, 4.706, 19.088], [6.61, 2.37, 24.054], [4.469, 4.446, 15.927], [1.363, 3.663, 24.425], [3.11, 0.894, 22.664], [9.882, 4.455, 19.044], [10.108, 8.869, 22.468], [3.11, 2.368, 24.051], [6.825, 8.737, 20.27], [8.23, 4.609, 17.618], [6.94, -0.239, 18.668], [6.27, 9.121, 16.938], [8.36, 1.224, 24.478], [3.11, 6.145, 22.666], [6.611, 6.144, 22.665], [8.358, 8.913, 24.426], [8.36, 5.032, 22.953], [2.121, 6.744, 15.67], [10.111, 6.147, 22.662], [1.359, 1.222, 24.476], [8.733, 0.557, 17.363], [8.608, 7.721, 20.104], [6.704, 5.744, 16.778], [10.034, 9.022, 20.338], [3.11, 7.618, 24.053], [4.86, 1.222, 24.477], [0.519, 8.045, 17.805], [8.719, 2.342, 18.346], [10.109, 0.896, 22.665], [5.941, 6.44, 12.476], [0.852, 8.068, 13.116], [4.86, 6.472, 24.478], [10.414, 9.871, 14.259], [6.609, 8.868, 22.469], [10.109, 3.619, 22.471], [8.689, 9.933, 13.293], [3.259, 8.476, 20.358], [6.032, 2.66, 15.872], [6.611, 7.617, 24.052], [7.005, 0.691, 16.073], [4.944, 10.036, 20.64], [4.856, 3.663, 24.426], [8.356, 3.664, 24.428], [2.781, 9.692, 15.724], [6.61, 0.895, 22.666], [5.004, 7.471, 20.339], [8.362, 6.472, 24.478], [4.86, -0.218, 22.953], [2.781, 9.492, 18.686], [3.539, 1.696, 19.745], [3.11, 3.618, 22.468], [2.623, 8.153, 16.992], [5.416, 1.122, 19.14], [1.359, -0.218, 22.95], [6.528, 2.319, 20.242], [4.86, 5.032, 22.953], [4.859, 8.912, 24.426], [8.358, -0.217, 22.952], [6.61, 3.617, 22.47], [2.752, 4.365, 18.466], [1.697, 0.684, 19.131], [1.358, 8.913, 24.424], [1.162, 7.611, 20.498], [6.588, 7.743, 18.444], [3.11, 8.867, 22.468], [10.11, 2.368, 24.054], [3.026, 3.539, 20.297], [1.359, 5.033, 22.953], [1.359, 6.472, 24.478], [1.457, 10.116, 20.851], [9.923, 0.396, 15.834], [7.87, 3.356, 16.186], [8.367, 10.115, 20.9], [1.079, 6.039, 19.144], [4.942, 4.438, 20.796], [6.495, 5.769, 14.325], [5.282, 6.16, 18.251], [2.34, 1.24, 17.25], [1.604, 4.945, 20.825], [2.939, 6.99, 18.77], [9.55, 2.823, 20.229], [4.128, 1.688, 15.406], [7.551, 2.115, 10.714], [4.623, 7.781, 16.869], [0.707, 6.059, 14.392], [10.238, 8.114, 15.333], [10.249, 0.069, 18.83], [1.035, 7.488, 11.224], [8.137, 4.409, 20.95], [3.987, 5.023, 11.92], [6.313, 3.81, 14.079], [2.794, 3.512, 16.42], [6.706, -0.243, 13.703], [9.369, 6.213, 16.92]]}, "run_times": ["melt and quench of 2 cells with the learned potential PET-MAD, 64 runs (168 atoms): 2,073 to 5,626 s each on 4 vCPUs (AMD EPYC, Intel Xeon).", "r²SCAN relaxation, 128 runs (168 atoms): 518 to 2,267 s each on 16 vCPUs (AMD EPYC, Intel Xeon).", "HSE06 single point, 4 runs (168 atoms): 678 to 897 s each on 16 vCPUs (AMD EPYC)."]}